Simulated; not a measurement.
{"formula": "Ba8IrAu2Zn", "space_group": "P2/m", "property": "Mössbauer parameters", "of": {"nucleus": "193Ir"}, "method": {"name": "r²SCAN", "program": "dft", "known_error": "These runs use the DFT code's usual PAW data, as the ground state did."}, "notes": ["The hyperfine field rests on the calculated magnetic order, leaves out its orbital and dipolar parts, which can be as large, and isn't given as a value. It has hardly been tested at this nucleus, and may be several times off.", "Spin–orbit coupling is left out, which can move the gradients at and beside Ir and Au. In our tests it moved some heavy elements' by next to nothing, and Bi's in Bi₂Se₃ by over half.", "The gradients are those of the magnetic state, whose order, uneven filling of the orbitals or slight distortion can give a site a gradient or an asymmetry that the structure's symmetry forbids."], "caution": "The crystal's structure or ground state is in some doubt; see the notes after the results.", "structure": {"cell": {"a": 7.663, "b": 9.728, "c": 7.735, "beta": 90.55}, "sites": [["Ba", "2m", 0.2772, 0, 0.7096], ["Ba", "2n", 0.2968, 0.5, 0.6873], ["Ba", "4o", 0.2008, 0.2265, 0.1872], ["Ir", "1a", 0, 0, 0], ["Au", "2l", 0.5, 0.2452, 0.5], ["Zn", "1b", 0, 0.5, 0]], "relaxed_in": "r²SCAN", "starting_structure": "a calculated one from the Alexandria database"}, "values": {"sites": {"Ir": {"isomer_shift_mm_per_s": 3.19, "quadrupole_splitting_mm_per_s": -0.45, "Vzz_1e21_V_per_m2": -2.67, "asymmetry": 0.78, "Vzz_axis": "towards a neighbouring Ba", "contact_hyperfine_field_T": null}}}, "ground_state": {"method": "r²SCAN", "program": "dft", "energy_above_hull_meV_per_atom": 34, "magnetic_order": "antiferromagnetic"}, "notes_on_the_results": {"notes": ["The parameters are for atoms at rest. Velocities are for the γ ray of 73 keV. The splitting has the sign of eQVzz, for the ground level's tabulated quadrupole moment Q of +751 mb (Stone, IAEA, INDC(NDS)-0833, 2021).", "At Ir, a coarser mesh of k-points changes the quadrupole splitting by 0.03 mm/s.", "At Ir the calculation gives a contact hyperfine field of size 5.9 T.", "The isomer shift is against Ir metal, from the density at the nucleus by a straight line that is fitted to the measured shifts of 7 sites. So few sites make the known error itself unsure, and five of them are complex ions, which we calculated in salts of our own choice.", "The remaining notes are on the crystal's structure and ground state.", "DFT often gives a metal weak moments that the real one lacks, so this one's may not be real."]}, "run_times": {"this_property": ["r²SCAN single point with electric field gradients (24 atoms, 180 k-points, spin-polarised): 11 min on 16 vCPUs (Intel Xeon).", "r²SCAN single point with electric field gradients on a coarser k-mesh as a check (24 atoms, 80 k-points, spin-polarised): 4.6 min on 16 vCPUs (Intel Xeon).", "Together these used 4.2 vCPU-hours."]}}